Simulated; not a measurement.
{"formula": "Th2NiB10", "space_group": "Pbam", "property": "electric field gradients and quadrupole couplings", "method": {"name": "r²SCAN", "program": "our DFT code", "known_error": "In our tests on 74 crystals, 83 quadrupole couplings of various elements lay typically 10% from the measured ones, and within 25% four times in five, though small ones can be far off."}, "notes": ["The gradients are for atoms at rest. Vzz is the tensor's principal value of largest size. A coupling is the size of eQVzz/h, for the isotope's tabulated quadrupole moment Q (Stone, IAEA, INDC(NDS)-0833, 2021). A site's number counts its element's sites in the structure's order.", "Spin–orbit coupling is left out, which can move the gradients at and beside Th. In our tests it moved some heavy elements' by next to nothing, and Bi's in Bi₂Se₃ by over half.", "The gradient at Ni is less sure than the known error says. In our repeats of gradients over 0.3 × 10²¹ V/m² that passed our other checks, our DFT code's and VASP's sizes differed by over a quarter at 17 of 48 sites of Ni and 12 of 44 of Ir, against 4% of all others.", "We haven't compared a gradient at Th with measurement, so the known error doesn't cover it."], "caution": "Some of these results are doubtful; see the notes after them.", "values": {"sites": {"Th": {"Vzz_1e21_V_per_m2": 5.74, "asymmetry": 0.74, "isotope": "229Th", "quadrupole_coupling_size_MHz": 432, "highest_NQR_line_MHz": 119}, "Ni": {"Vzz_1e21_V_per_m2": 2.43, "asymmetry": 0.44, "isotope": "61Ni", "quadrupole_coupling_size_MHz": 9.51, "highest_NQR_line_MHz": 4.9}, "B1": {"Vzz_1e21_V_per_m2": -0.69, "asymmetry": 0.6, "Vzz_axis": "towards a neighbouring B", "isotope": "11B", "quadrupole_coupling_size_MHz": 0.68, "highest_NQR_line_MHz": 0.36}, "B2": {"Vzz_1e21_V_per_m2": -0.68, "asymmetry": 0.65, "Vzz_axis": "towards a neighbouring B", "isotope": "11B", "quadrupole_coupling_size_MHz": 0.667, "highest_NQR_line_MHz": 0.357}, "B3": {"Vzz_1e21_V_per_m2": -0.69, "asymmetry": 0.17, "Vzz_axis": "towards a neighbouring B", "isotope": "11B", "quadrupole_coupling_size_MHz": 0.676, "highest_NQR_line_MHz": 0.339}, "B4": {"Vzz_1e21_V_per_m2": -0.76, "asymmetry": 0.51, "Vzz_axis": "along c (towards a neighbouring B)", "isotope": "11B", "quadrupole_coupling_size_MHz": 0.741, "highest_NQR_line_MHz": 0.386}}}, "structure": {"cell": {"a": 5.641, "b": 11.2, "c": 4.178}, "sites": [["Th", "4g", 0.1938, 0.3639, 0], ["Ni", "2b", 0, 0, 0.5], ["B", "4h", 0.0351, 0.1882, 0.5], ["B", "4h", 0.1254, 0.5405, 0.5], ["B", "4h", 0.1534, 0.697, 0.5], ["B", "8i", 0.2005, 0.1135, 0.2001]], "relaxed_in": "r²SCAN", "starting_structure": "a measured one from the Crystallography Open Database"}, "ground_state": {"method": "r²SCAN", "program": "our DFT code", "energy_above_hull_meV_per_atom": 0, "magnetic_order": "none"}, "notes_on_the_results": {"notes": ["By Löwdin's projections, B1's p orbital along the axis of Vzz holds 0.89 electrons, and the two across it 0.84 each on average; B3's p orbital along the axis of Vzz holds 0.89 electrons, and the two across it 0.80 each on average; B4's p orbital along the axis of Vzz holds 0.89 electrons, and the two across it 0.83 each on average. These counts move charge from anions to cations, so they compare only between sites with like neighbours, and to about 0.03 electron. In our tests an imbalance of under 0.2 electron followed the gradient poorly.", "At Th and Ni, a coarser mesh of k-points may change the gradient by up to a quarter, or by 0.04 × 10²¹ V/m² where it is small."]}, "run_times": {"this_property": ["Our DFT code, r²SCAN single point with electric field gradients, 2 runs (26 atoms): 9 s (192 k-points) and 21 s (378 k-points) on 16 vCPUs (AMD EPYC).", "Our DFT code, r²SCAN single point (26 atoms, 378 k-points): 20 s on 16 vCPUs (AMD EPYC).", "Together these used 13 vCPU-minutes."]}}